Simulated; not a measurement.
{"material": "amorphous Zn₀.₇Sc₀.₃O₁.₁₅ on 4H-SiC", "family": "amorphous insulators on GaN and silicon carbide", "design": {"channel": "4H-SiC", "host": "Zn", "guest": "Sc", "share": 0.3, "nitrogen": 0}, "what": "one cell of amorphous Zn₀.₇Sc₀.₃O₁.₁₅", "formula": "Sc18Zn42O69", "method": "Quenched from the melt with the learned potential PET-MAD, which also gave the vibrations, and relaxed with its cell in r²SCAN (our DFT code). The gap with vibrations is from one snapshot, so its difference from the gap at rest is noisy. A gap is at Γ. It passes over one filled level for every 20 anions, and up to as many empty ones that are spread over fewer than ten atoms. The optical permittivity is from r²SCAN in VASP.", "check_against_measurements": {"summary": "Barriers for holes were compared with 18 photoemission values from three groups, mostly of simple oxides on GaN. A change of insulator within one group's values was 0.63 eV off, against 1.03 eV for predicting no change, but among the metal oxides alone it was hardly better than predicting no change. Barriers for electrons failed the same check (1.6 eV off, no better than no change), and oxynitrides, the interface's own dipole and the other properties are unchecked.", "properties": {"barrier for holes": {"bar": "missed, with an error in a change of 0.63 eV, where 0.5 was allowed and predicting no change gives 1.03", "least_change_taken_as_resolved": "0.65 eV"}}, "failed": {"barrier for electrons": "an error in a change of 1.63 eV, against a bar of 0.50 and 1.60 for predicting no change"}}, "known_limit": "Against 12 measured cases on GaN and SiC, ten of this method's conduction edges were within about 0.8 eV, as often high as low. MgO's was about 3 eV too low, and that of an oxide of Al and Ti 1.5 eV too high. So a change in the barrier for electrons between insulators was no better than predicting none.", "caveats": ["By our own rule, a cell is partly crystallised if its cations' strongest Bragg peak is over half a perfect crystal's. Glassy ones have 0.15 to 0.4 of it, and some lie between.", "The hybrid's gaps of these glasses can miss those of real films by about 2 eV either way. Silica's is 9.9 eV against a measured 8.9 (Afanas'ev and Stesmans, 2000), and MgO's barriers on GaN are 2.3 eV for holes and 0.1 for electrons, against a measured 1.2 and 2.8 (Supardan and colleagues, 2019)."], "quench_ps": 14.7, "partly_crystallised": false, "density_g_cm3": 4.83, "optical_permittivity_zz": 4.051, "gap_ev": {"r2scan": 2.275, "hse06": 3.438, "dielectric_dependent_pbe0": 4.136, "dielectric_dependent_pbe0_with_vibrations": 3.934}, "cations": {"Sc": {"anions_around": 5.722, "median_bond_angstrom": 2.112}, "Zn": {"anions_around": 3.976, "median_bond_angstrom": 1.99}}, "largest_force_left_ev_angstrom": 0.034, "structure_from_learned_potential": {"lattice_angstrom": [[11.762, 0.0, 0.0], [0.0, 11.762, 0.0], [0.0, 0.0, 11.762]], "sites_fractional": [["O", 0.6367, 0.6954, 0.409], ["Zn", 0.6799, 0.5274, 0.2027], ["Zn", 0.8944, 0.3774, 0.157], ["O", 0.7237, 0.3717, 0.1558], ["O", 0.8673, 0.8004, 0.1503], ["Sc", 0.7622, 0.746, 0.2877], ["Zn", 0.1388, 0.0346, 0.371], ["Sc", 0.1146, 0.7525, 0.9474], ["O", 0.1602, 0.1481, 0.0621], ["O", 0.5848, 0.1178, 0.233], ["Zn", 0.5582, 0.0867, 0.6393], ["Sc", 0.0117, 0.0024, 0.8445], ["Zn", 0.4007, 0.4128, 0.1955], ["O", 0.7307, 0.8691, 0.6375], ["O", 0.9952, 0.4103, 0.2833], ["O", 0.6679, 0.0855, 0.7694], ["O", 0.7432, 0.0201, 0.0265], ["Zn", 0.6404, 0.6854, 0.0022], ["Zn", 0.3974, 0.3341, 0.9638], ["O", 0.2029, 0.4349, 0.4509], ["Sc", 0.5283, 0.3286, 0.514], ["O", 0.8649, 0.7466, 0.4325], ["O", 0.9387, 0.4262, 0.7518], ["O", 0.6721, 0.0718, 0.5246], ["O", 0.1073, 0.5934, 0.8667], ["Zn", 0.1495, 0.4815, 0.3009], ["Zn", 0.0074, 0.1139, 0.1163], ["O", 0.9334, 0.7261, 0.9441], ["Zn", 0.3207, 0.5221, 0.5354], ["Zn", 0.2277, 0.252, 0.171], ["O", 0.288, 0.7334, 0.8433], ["O", 0.1727, 0.058, 0.5376], ["O", 0.3997, 0.0766, 0.6631], ["Zn", 0.5037, 0.6068, 0.412], ["Zn", 0.9718, 0.2762, 0.3678], ["O", 0.1946, 0.2949, 0.6648], ["Zn", 0.9485, 0.7128, 0.5658], ["O", 0.9802, 0.9806, 0.0133], ["O", 0.3308, 0.2238, 0.8556], ["Sc", 0.4611, 0.0922, 0.0951], ["Zn", 0.2205, 0.9975, 0.0983], ["O", 0.839, 0.1853, 0.3363], ["Zn", 0.221, 0.2672, 0.4635], ["Zn", 0.8345, 0.5164, 0.6249], ["O", 0.8548, 0.1917, 0.6255], ["O", 0.4839, 0.489, 0.5368], ["O", 0.3915, 0.2499, 0.451], ["Zn", 0.1907, 0.7222, 0.2049], ["Zn", 0.765, 0.2101, 0.4893], ["Zn", 0.3337, 0.9947, 0.5368], ["O", 0.8391, 0.5885, 0.243], ["Sc", 0.1485, 0.4905, 0.0168], ["Zn", 0.664, 0.976, 0.1656], ["Sc", 0.1411, 0.9171, 0.6593], ["O", 0.007, 0.0182, 0.2608], ["Sc", 0.055, 0.1622, 0.6448], ["O", 0.2322, 0.4257, 0.1689], ["O", 0.7529, 0.5649, 0.0064], ["Zn", 0.6896, 0.4168, 0.9897], ["O", 0.1915, 0.1872, 0.3204], ["O", 0.3539, 0.7685, 0.1929], ["O", 0.1518, 0.8501, 0.0986], ["O", 0.5042, 0.5165, 0.2563], ["Zn", 0.0074, 0.8812, 0.166], ["O", 0.5195, 0.1232, 0.9315], ["Zn", 0.9468, 0.5912, 0.8282], ["O", 0.3427, 0.0401, 0.2094], ["Sc", 0.613, 0.9704, 0.9008], ["Sc", 0.8023, 0.0222, 0.6722], ["O", 0.0875, 0.8493, 0.8111], ["Zn", 0.2224, 0.4185, 0.793], ["Sc", 0.3579, 0.0474, 0.8356], ["O", 0.9848, 0.0034, 0.6569], ["O", 0.3387, 0.9794, 0.9884], ["Zn", 0.855, 0.0252, 0.3157], ["O", 0.7256, 0.9292, 0.3105], ["O", 0.3973, 0.2667, 0.1203], ["O", 0.4773, 0.9125, 0.8113], ["O", 0.8494, 0.9465, 0.8255], ["O", 0.7648, 0.2878, 0.8825], ["O", 0.117, 0.6458, 0.3382], ["O", 0.7014, 0.4311, 0.6553], ["O", 0.64, 0.6933, 0.1756], ["O", 0.3004, 0.8469, 0.6111], ["O", 0.9641, 0.4644, 0.0243], ["Zn", 0.9521, 0.5832, 0.3623], ["Zn", 0.3994, 0.6016, 0.8879], ["O", 0.2086, 0.8831, 0.3652], ["Zn", 0.5996, 0.0218, 0.3866], ["Zn", 0.3471, 0.2348, 0.6832], ["Zn", 0.4104, 0.8351, 0.0307], ["O", 0.1849, 0.049, 0.7824], ["O", 0.1018, 0.7518, 0.5954], ["O", 0.3102, 0.4738, 0.9292], ["Zn", 0.6816, 0.2509, 0.2619], ["Zn", 0.7977, 0.1602, 0.9834], ["O", 0.3517, 0.6585, 0.4464], ["O", 0.0418, 0.2735, 0.5116], ["O", 0.4887, 0.6344, 0.7475], ["O", 0.5411, 0.9355, 0.069], ["O", 0.1256, 0.3515, 0.9136], ["Zn", 0.3753, 0.1358, 0.3381], ["O", 0.6574, 0.3085, 0.4146], ["Zn", 0.5718, 0.5195, 0.6831], ["Zn", 0.363, 0.894, 0.2963], ["Sc", 0.4064, 0.7844, 0.7332], ["Sc", 0.0878, 0.4285, 0.5809], ["O", 0.5493, 0.3806, 0.9173], ["O", 0.8616, 0.6632, 0.7038], ["Zn", 0.8085, 0.3158, 0.7174], ["O", 0.0967, 0.6361, 0.0922], ["Sc", 0.9071, 0.6218, 0.0813], ["O", 0.4744, 0.6829, 0.0078], ["Sc", 0.2107, 0.7438, 0.4571], ["Sc", 0.9592, 0.3318, 0.9048], ["Zn", 0.4763, 0.6638, 0.1792], ["Sc", 0.5922, 0.2411, 0.831], ["O", 0.961, 0.532, 0.5222], ["O", 0.4404, 0.9871, 0.4111], ["O", 0.9182, 0.2376, 0.0613], ["O", 0.2136, 0.5264, 0.6641], ["O", 0.0018, 0.179, 0.8228], ["Sc", 0.843, 0.8745, 0.9881], ["O", 0.6946, 0.8107, 0.9123], ["Zn", 0.712, 0.777, 0.5171], ["O", 0.5179, 0.2691, 0.6761], ["Zn", 0.7799, 0.7878, 0.7719], ["Zn", 0.1686, 0.1904, 0.897], ["Zn", 0.1727, 0.6727, 0.7311]]}, "structure_after_r2scan": {"lattice_angstrom": [[11.721, -0.056, -0.162], [-0.056, 11.824, -0.027], [-0.162, -0.027, 11.56]], "sites_fractional": [["O", 0.6335, 0.7102, 0.4113], ["Zn", 0.6738, 0.5204, 0.2166], ["Zn", 0.8943, 0.3837, 0.1644], ["O", 0.7231, 0.3778, 0.1495], ["O", 0.8671, 0.7982, 0.1511], ["Sc", 0.7637, 0.7447, 0.2875], ["Zn", 0.1442, 0.036, 0.36], ["Sc", 0.1092, 0.7539, 0.9427], ["O", 0.1595, 0.1459, 0.059], ["O", 0.5816, 0.1313, 0.2234], ["Zn", 0.5559, 0.1014, 0.6347], ["Sc", 0.0071, 0.0074, 0.8437], ["Zn", 0.4004, 0.4128, 0.2011], ["O", 0.7138, 0.8763, 0.6098], ["O", 0.9974, 0.4167, 0.2935], ["O", 0.6619, 0.0858, 0.7725], ["O", 0.7395, 0.0191, 0.0358], ["Zn", 0.6416, 0.6824, 0.9914], ["Zn", 0.3938, 0.3428, 0.9634], ["O", 0.2231, 0.4117, 0.4408], ["Sc", 0.5461, 0.3352, 0.5144], ["O", 0.8738, 0.7267, 0.4291], ["O", 0.9093, 0.4337, 0.7726], ["O", 0.6727, 0.0848, 0.5244], ["O", 0.0889, 0.5962, 0.8623], ["Zn", 0.1553, 0.4819, 0.2996], ["Zn", 0.0088, 0.1152, 0.1203], ["O", 0.9289, 0.7328, 0.9412], ["Zn", 0.3258, 0.5163, 0.5331], ["Zn", 0.2274, 0.2549, 0.1675], ["O", 0.2823, 0.7313, 0.84], ["O", 0.1874, 0.081, 0.5211], ["O", 0.3992, 0.0811, 0.663], ["Zn", 0.5051, 0.6134, 0.4167], ["Zn", 0.9992, 0.2609, 0.349], ["O", 0.1902, 0.296, 0.6674], ["Zn", 0.9597, 0.695, 0.5698], ["O", 0.9754, 0.9826, 0.0134], ["O", 0.3292, 0.226, 0.8564], ["Sc", 0.4501, 0.0971, 0.0959], ["Zn", 0.2199, 0.9991, 0.1054], ["O", 0.8448, 0.1874, 0.3279], ["Zn", 0.2494, 0.2411, 0.4414], ["Zn", 0.8354, 0.5024, 0.6243], ["O", 0.8499, 0.1942, 0.6327], ["O", 0.4884, 0.4893, 0.535], ["O", 0.4159, 0.2415, 0.4372], ["Zn", 0.193, 0.7237, 0.2083], ["Zn", 0.7787, 0.217, 0.4823], ["Zn", 0.3379, 0.9966, 0.5306], ["O", 0.8362, 0.5836, 0.2392], ["Sc", 0.1445, 0.4957, 0.0149], ["Zn", 0.6545, 0.9835, 0.1812], ["Sc", 0.1369, 0.9196, 0.6605], ["O", 0.0031, 0.0134, 0.2618], ["Sc", 0.0533, 0.1672, 0.6425], ["O", 0.2333, 0.4295, 0.1654], ["O", 0.7647, 0.5722, 0.969], ["Zn", 0.6935, 0.4257, 0.9824], ["O", 0.1516, 0.2005, 0.3057], ["O", 0.3572, 0.7679, 0.1953], ["O", 0.152, 0.8514, 0.0996], ["O", 0.5042, 0.5193, 0.2609], ["Zn", 0.0081, 0.8802, 0.1647], ["O", 0.5131, 0.123, 0.9339], ["Zn", 0.9098, 0.5893, 0.843], ["O", 0.3431, 0.0486, 0.2267], ["Sc", 0.6056, 0.9736, 0.9061], ["Sc", 0.7952, 0.0303, 0.6667], ["O", 0.0848, 0.8586, 0.8112], ["Zn", 0.2148, 0.4173, 0.7908], ["Sc", 0.3533, 0.0495, 0.834], ["O", 0.984, 0.007, 0.6459], ["O", 0.3336, 0.9832, 0.9914], ["Zn", 0.852, 0.0277, 0.3169], ["O", 0.729, 0.9229, 0.3185], ["O", 0.3925, 0.2708, 0.119], ["O", 0.4672, 0.9118, 0.8167], ["O", 0.8452, 0.9455, 0.8172], ["O", 0.7565, 0.2844, 0.8911], ["O", 0.1247, 0.6415, 0.3441], ["O", 0.693, 0.4247, 0.6462], ["O", 0.6461, 0.6818, 0.1679], ["O", 0.2968, 0.8558, 0.6109], ["O", 0.9636, 0.466, 0.0314], ["Zn", 0.9528, 0.5733, 0.3636], ["Zn", 0.3961, 0.6028, 0.8859], ["O", 0.2119, 0.884, 0.3656], ["Zn", 0.6283, 0.9341, 0.46], ["Zn", 0.344, 0.2375, 0.6823], ["Zn", 0.4072, 0.8376, 0.0299], ["O", 0.181, 0.0543, 0.7759], ["O", 0.105, 0.7516, 0.599], ["O", 0.3046, 0.4784, 0.9263], ["Zn", 0.6889, 0.2552, 0.2579], ["Zn", 0.7908, 0.1614, 0.9982], ["O", 0.3556, 0.6612, 0.4596], ["O", 0.0227, 0.2742, 0.5136], ["O", 0.4915, 0.6372, 0.7493], ["O", 0.535, 0.9396, 0.0763], ["O", 0.121, 0.3542, 0.9155], ["Zn", 0.465, 0.1177, 0.3448], ["O", 0.6724, 0.3216, 0.4097], ["Zn", 0.5722, 0.5196, 0.6895], ["Zn", 0.3673, 0.8963, 0.2981], ["Sc", 0.4021, 0.7829, 0.7316], ["Sc", 0.1011, 0.4167, 0.5593], ["O", 0.5458, 0.3874, 0.9153], ["O", 0.8302, 0.6682, 0.6826], ["Zn", 0.7956, 0.3126, 0.7249], ["O", 0.0938, 0.6412, 0.0927], ["Sc", 0.9088, 0.6262, 0.0832], ["O", 0.4749, 0.6883, 0.0045], ["Sc", 0.216, 0.747, 0.4628], ["Sc", 0.9537, 0.3312, 0.9125], ["Zn", 0.481, 0.6666, 0.1764], ["Sc", 0.5845, 0.2417, 0.8371], ["O", 0.9664, 0.5264, 0.5318], ["O", 0.4653, 0.9652, 0.4227], ["O", 0.9173, 0.2397, 0.0699], ["O", 0.2167, 0.5224, 0.6582], ["O", 0.9993, 0.1815, 0.8231], ["Sc", 0.8382, 0.877, 0.9877], ["O", 0.688, 0.8159, 0.9065], ["Zn", 0.7409, 0.7322, 0.5347], ["O", 0.514, 0.2731, 0.6768], ["Zn", 0.765, 0.8005, 0.7604], ["Zn", 0.1668, 0.195, 0.8949], ["Zn", 0.167, 0.6602, 0.7304]]}, "run_times": ["r²SCAN and HSE06 on the channel's crystal in our DFT code (8 atoms): 8 s on 16 vCPUs (Intel Xeon).", "melt, quench and vibrations of the glass with PET-MAD, 6 runs (129 atoms): 2,349 to 2,525 s each on 4 vCPUs (AMD EPYC).", "r²SCAN relaxation of the glass in our DFT code, 6 runs (129 atoms): 140 to 908 s each on 16 vCPUs (AMD EPYC, Intel Xeon).", "levels of the glass in our DFT code, once with HSE06 and twice with dielectric-dependent PBE0, 6 runs (129 atoms): 448 to 1,075 s each on 16 vCPUs (AMD EPYC, Intel Xeon).", "melt and quench of the insulator on the channel with PET-MAD, 10 runs (296 atoms): 788 to 2,627 s each on 16 vCPUs (AMD EPYC, Intel Xeon).", "r²SCAN relaxation of the stack in our DFT code, 10 runs (392 atoms): 225 to 623 s each on 16 vCPUs (AMD EPYC, Intel Xeon)."]}